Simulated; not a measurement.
{"defect": "interstitial H", "place": "0.7 Å into the amorphous SiO₂ from interface 1, monoclinic ZrO₂(001) under amorphous SiO₂", "stack": "monoclinic ZrO₂(001) on amorphous SiO₂", "series": ["interstitial H in a stack of monoclinic ZrO₂(001) on amorphous SiO₂, by its depth at interface 1, monoclinic ZrO₂(001) under amorphous SiO₂"], "model": "The clean cell has 267 atoms and is 11.6 × 11.7 Å in the plane. It repeats 13 Å of monoclinic ZrO₂ and 14 Å of amorphous SiO₂, with no vacuum. The periodic stack has 13 Å of monoclinic ZrO₂(001), at its own lattice, and 14 Å of amorphous SiO₂, with two abrupt interfaces and no hydrogen. The glass was melted and quenched between the crystal's faces, with springs to keep the crystal whole, on the learned potential NEP89, and then annealed on the learned potential PET-MAD, while a restraint kept the layers from polarising along the normal. This one was chosen from 8 that r²SCAN relaxed, by their energies, gaps, built-in fields and odd coordinations. It was made with Hf, of which Zr then replaced all. r²SCAN aged it by keeping whichever of 419 local disturbances lowered it, and relaxed its atoms and its period. It is one model of many possible local structures.", "method": "Plane-wave PAW DFT in our DFT code, with waves that fade out about a cutoff of 510 eV and end at 561, the one k-point (¼, ¼, ¼) and 0.01 eV of Gaussian smearing. The meta-GGA r²SCAN and the screened hybrid HSE06 each relaxed all the atoms, at a fixed lattice. The learned potential PET-MAD, which knows no charge, relaxed 72 starts near this site and proposed 30 forms. Rough neutral single points, and then the relaxed states' orbitals, suggested which charges could be stable with the Fermi level between about -0.5 and 6.8 eV on HSE06's scale below. No charge past ±4 was tried, nor past ±2 in a cell that differs from the clean one only by an O atom or an added H. r²SCAN relaxed the likeliest forms, and some that were built by rule, with the charge +1, 0 or −1. In each charge that it held, it also relaxed any new form among the lowest two that another learned potential found from those forms and 32 or more distortions. That search had two rounds, whose starts and forms are counted together, repeats included. The second had more and other distortions, and handed up to twice as many forms to r²SCAN. HSE06 relaxed the lowest of them and further starts, with the charge +1, 0 or −1. Each charge's lowest state was then solved again, in every functional, with a free spin and a search for lower electronic states. A charge counts only if it stays at the defect. Its periodic images are removed by this study's own solution of Komsa and Pasquarello's model, with a Gaussian charge and a fitted dipole between layers of calculated permittivity, lined up at the far atoms. As a check, HSE06 relaxed each state again in a cell of twice the area, without that search. A layer's band edges are calculated apart, in the same functional on a k-mesh, and lined up by the potential at its inner atoms. They are the bulk material's, and lack a thin layer's confinement, though a monolayer's are those of the lone sheet. A crystal's have r²SCAN's shift from spin–orbit coupling, which nothing else has, and a glass's lie in the tails of its bands. No energy has vibrations or temperature.", "known_errors": "Against 10 measured levels of dangling bonds at Si and SiC under SiO₂, HSE06 was 0.58 eV off on average (28% of the gap). That failed our check, as it did no better between like cases than predicting no change. On Si its +1/0 levels were on average 0.31 eV too low (28%), and its 0/−1 levels 0.13 eV too high (12%). On SiC those of a C adatom over a second-layer C, which may not be the measured centre, were 2.01 eV too high (62%). Against 46 measured levels of main-group defects in bulk crystals, placed in the middle of such stacks' channels, HSE06 gave a value for 43, and was 0.13 eV off on average (7% of the gap). That missed our marks, but beat predicting no change between like cases. Against 24 measured levels of transition metals placed likewise, HSE06 was 0.18 eV off on average (13% of the gap). That passed our check. Against 9 measured levels in insulators, which are less surely assigned, HSE06 gave a value for 7, and was 0.54 eV off on average (8% of the insulator's calculated gap), mostly too low. That missed our marks, but beat predicting no change between like cases. Against 36 measured valence offsets at insulators, HSE06 was 0.73 eV off on average (36% of their size), mostly too low. That missed our marks, but beat predicting no change between like cases. HSE06's isotropic hyperfine couplings were a median of 22% from 9 measured ones. That missed our marks, but beat predicting no change between like cases. A 4×4 k-mesh moved r²SCAN's formation energies of seven defects by up to 0.03 eV (about 1%) in a stack on Si that is 12 Å wide, and a Si vacancy's by 0.18 eV (about 5%) in one of 11 Å. The search for forms had one round unless the method says two, and it can miss a lower one, above all in a glass. After one round, a harder search put some charge over 0.1 eV lower in r²SCAN in 18 of 70 random defects, by 0.55 eV on average (19% of those formation energies) and up to 1.3. After two, a third round did so in 8 of 50 others, by 0.47 eV on average (23% of those formation energies) and up to 1.0. A state with fewer than two unpaired electrons had our DFT code's light search for lower electronic states, and its standard one lowered none of 180 such states. In 139 defects, VASP's r²SCAN levels on the same structures differed by 0.02 eV on average (0.8% of the first layer's HSE06 gap).", "notes": ["The defect may have further levels in its own layer's wider gap, since a charge whose orbital lies in the bands of monoclinic ZrO₂ can't be kept on it here.", "In charge +1 it lies 2.2 Å into the amorphous SiO₂ from interface 1, monoclinic ZrO₂(001) under amorphous SiO₂.", "At a level outside the gap of monoclinic ZrO₂, one of the two charges would in time give its carrier to those bands. It stays at the defect here, since this thin cell's gap is wider or its own atoms hold it."], "conventions": "Edges, levels and orbitals count from each functional's own valence edge of monoclinic ZrO₂, where that layer comes nearest to the defect. A formation energy has the Fermi level there, and exchanges atoms with H₂ molecules. Atoms keep their numbers in the clean stack. The near atoms' places count from the defect's centre, with z across the layers. Each is at its periodic image nearest that, so a bond may cross the cell's edge. An IAO charge is an atom's charge in our DFT code's intrinsic atomic orbitals. A distortion includes any shift of whole layers against each other, which so small a cell can exaggerate.", "band_edges_eV": {"HSE06": {"monoclinic ZrO₂": {"valence": 0.0, "conduction": 5.21}, "amorphous SiO₂": {"valence": -0.54, "conduction": 6.93}}, "HISS": {"monoclinic ZrO₂": {"valence": 0.0, "conduction": 6.04}, "amorphous SiO₂": {"valence": -0.62, "conduction": 7.93}}, "TASK": {"monoclinic ZrO₂": {"valence": 0.0, "conduction": 4.91}, "amorphous SiO₂": {"valence": -0.45, "conduction": 8.05}}, "r²SCAN": {"monoclinic ZrO₂": {"valence": 0.0, "conduction": 4.15}, "amorphous SiO₂": {"valence": -0.39, "conduction": 5.97}}, "G₀W₀ from HSE06, in the bulk crystal, on HSE06's scale, with no like correction to the defect's levels": {"known_error": "G₀W₀'s edges aren't shown to be better than the hybrids'. It has no vertex terms or vibrations, its gap of Si is 1.41 eV, or 26% over the 1.12 measured at room temperature, and a start from r²SCAN made seven crystals' gaps 6 to 15% narrower.", "monoclinic ZrO₂": {"valence": -0.73, "conduction": 5.27}}}, "lowest held charges as the Fermi level rises through the gap of monoclinic ZrO₂": {"HSE06": ["+1", "−1"], "HISS": ["+1", "−1"], "TASK": ["+1", "−1"], "r²SCAN": ["+1", "−1"]}, "charge_transition_levels": [{"charges": "+1/0", "against monoclinic ZrO₂": {"over the conduction edge": ["HSE06", "HISS", "TASK", "r²SCAN"]}, "in_HSE06": {"both_charges_can_be_the_lowest": false, "mass_weighted_distortion_angstrom_root_u": 12.6, "note": "The two charges differ in their bonds, so the distortion and any relaxation energy include that rebonding, which may have a barrier.", "from the edges of monoclinic ZrO₂, eV": {"under_conduction": -1.18}, "from the edges of amorphous SiO₂, eV": {"over_valence": 6.93, "under_conduction": 0.54}, "at the fixed atoms of charge 0": {"vertical_level_eV": 0.04, "relaxation_energy_eV": 6.35}}}, {"charges": "+1/−1", "eV": {"HSE06": 4.29, "HISS": 4.99, "TASK": 3.65, "r²SCAN": 3.49}, "against monoclinic ZrO₂": {"in the gap": ["HSE06", "HISS", "TASK", "r²SCAN"]}, "in_HSE06": {"both_charges_can_be_the_lowest": true, "mass_weighted_distortion_angstrom_root_u": 13.1, "note": "The two charges differ in their bonds, so the distortion and any relaxation energy include that rebonding, which may have a barrier.", "from the edges of monoclinic ZrO₂, eV": {"over_valence": 4.29, "under_conduction": 0.92}, "from the edges of amorphous SiO₂, eV": {"over_valence": 4.83, "under_conduction": 2.65}, "eV in a cell of twice the area": 4.29}}, {"charges": "0/−1", "against monoclinic ZrO₂": {"in the gap": ["HSE06", "HISS", "TASK", "r²SCAN"]}, "in_HSE06": {"both_charges_can_be_the_lowest": false, "mass_weighted_distortion_angstrom_root_u": 3.9, "note": "The two charges differ in their bonds, so the distortion and any relaxation energy include that rebonding, which may have a barrier.", "from the edges of monoclinic ZrO₂, eV": {"under_conduction": 3.02}, "from the edges of amorphous SiO₂, eV": {"over_valence": 2.72, "under_conduction": 4.75}, "at the fixed atoms of charge 0": {"vertical_level_eV": 5.29, "relaxation_energy_eV": 3.1}, "at the fixed atoms of charge −1": {"vertical_level_eV": 0.27, "relaxation_energy_eV": 1.92}}}], "charge_states": [{"charge": "+1", "in_HSE06": {"net_spin_moment_mu_B": 0, "atoms": [{"atom": "H268", "bonds_angstrom": {"O211": 0.962}, "iao_charge": 0.41}, {"atom": "Si161", "bonds_angstrom": {"O267": 1.675, "O191": 1.702, "O249": 1.705, "O149": 1.714, "O146": 1.763}, "iao_charge": 1.7, "iao_charge_in_the_clean_stack": 1.77}, {"atom": "O211", "bonds_angstrom": {"H268": 0.962, "Si163": 1.633}, "bond_angles_degrees": [112.3], "iao_charge": -0.86, "iao_charge_in_the_clean_stack": -0.92}], "new_bonds_angstrom": {"Zr49–O146": 2.56, "Si161–O191": 1.7, "Si161–O249": 1.7, "O211–H268": 0.96}, "broken_bonds_angstrom": {"Si161–O211": 3.23}, "largest_move_of_a_host_atom_angstrom": {"within 5 Å": 1.25, "beyond": 0.42}, "included_correction_for_periodic_images_eV": 0.02, "near_atoms_angstrom": {"O211": [1.61, 0.59, 1.31], "O241": [-1.09, -1.66, -1.35], "O233": [-1.24, 1.87, -0.87], "O197": [0.46, -1.58, 2.0], "O122": [0.47, 0.47, -2.5], "Zr42": [-1.51, 0.06, -2.11], "Si152": [-0.2, 2.91, -0.1], "Si163": [1.8, -0.75, 2.22], "H268": [2.29, 1.25, 1.49], "O232": [-2.34, 1.45, 1.61], "O227": [1.22, 2.84, -0.91], "O249": [3.05, -0.28, -1.0], "Zr46": [2.22, 1.34, -2.0], "O244": [-3.21, 0.19, -0.67], "O237": [-0.31, 2.94, 1.52], "Si155": [-0.41, -2.94, 2.09], "O245": [-0.54, -3.55, 0.6], "O149": [2.0, -0.9], "Si161": [4.41, 0.49, -0.3], "O267": [4.33, 0.97, 1.31], "O146": [5.06, -1.1, 0.09], "O191": [5.75, 0.69, -1.32]}}, "change of HSE06's formation energy in a cell of twice the area, eV": 0.0, "higher_forms_without_the_electronic_search": {"HSE06": [{"eV_higher": 0.23, "net_spin_moment_mu_B": 0, "new_bonds_angstrom": {"O241–H268": 0.96}}], "r²SCAN": [{"eV_higher": 0.18, "net_spin_moment_mu_B": 0, "new_bonds_angstrom": {"O241–H268": 0.97}}, {"eV_higher": 0.39, "net_spin_moment_mu_B": 0, "new_bonds_angstrom": {"Zr46–O94": 2.53, "Si161–O249": 1.65, "O267–H268": 0.96}, "broken_bonds_angstrom": {"Si161–O267": 2.67}}, {"eV_higher": 0.44, "net_spin_moment_mu_B": 0, "new_bonds_angstrom": {"Zr46–O94": 2.62, "O149–H268": 0.97, "Si161–O249": 1.76}}, {"eV_higher": 0.92, "net_spin_moment_mu_B": 0, "new_bonds_angstrom": {"Zr49–O146": 2.7, "Si161–O191": 1.71, "Si161–O242": 1.9, "O211–H268": 0.97}, "broken_bonds_angstrom": {"Si161–O211": 3.51}}, {"eV_higher": 0.98, "net_spin_moment_mu_B": 0, "new_bonds_angstrom": {"O227–H268": 0.98}}, {"eV_higher": 1.02, "net_spin_moment_mu_B": 0, "new_bonds_angstrom": {"Zr46–O94": 2.71, "Si161–O249": 1.75, "O211–H268": 0.97}}]}}, {"charge": "0", "in_HSE06": {"net_spin_moment_mu_B": 1, "atoms": [{"atom": "H268", "bonds_angstrom": {}, "iao_charge": 0.03}], "largest_move_of_a_host_atom_angstrom": {"within 5 Å": 0.07, "beyond": 0.03}, "hirshfeld_spins": {"H268": 0.66}, "hyperfine_couplings_MHz": [{"atom": "H268", "isotope": "H-1", "isotropic": 1403.8, "principal_values": [1402.0, 1403.8, 1405.5]}, {"atom": "O233", "isotope": "O-17", "isotropic": -24.7, "principal_values": [-34.7, -19.8, -19.6]}, {"atom": "O241", "isotope": "O-17", "isotropic": -17.9, "principal_values": [-32.4, -10.8, -10.6]}, {"atom": "O197", "isotope": "O-17", "isotropic": -24.5, "principal_values": [-32.1, -20.8, -20.7]}], "localised_orbitals": [{"eV": 0.48, "spin": "up", "filling": 1.0, "share_on_the_near_atoms": 0.88, "largest_shares": {"H268": 0.48, "O241": 0.18}}, {"eV": 5.21, "spin": "down", "filling": 0.0, "share_on_the_near_atoms": 0.78, "largest_shares": {"H268": 0.46, "Zr42": 0.09}}], "included_correction_for_periodic_images_eV": 0.0, "near_atoms_angstrom": {"H268": [0.0, 0.0, 0.0], "O197": [0.46, -1.36, 1.87], "O241": [-1.09, -1.69, -1.44], "O233": [-1.3, 1.89, -0.92], "Zr42": [-1.51, 0.06, -2.16], "O211": [2.24, 0.56, 1.32], "O249": [2.44, -0.57, -1.09], "O122": [0.39, 0.56, -2.66], "Si152": [-0.24, 2.9, -0.14], "Si163": [1.84, -0.67, 2.3], "Zr46": [2.18, 1.14, -1.94], "O227": [1.17, 2.82, -0.95], "O232": [-2.37, 1.42, 1.6], "O244": [-3.14, 0.13, -0.7], "O237": [-0.32, 2.87, 1.48], "Si155": [-0.31, -2.8, 2.05], "O245": [-0.48, -3.47, 0.61]}}, "change of HSE06's formation energy in a cell of twice the area, eV": 0.0}, {"charge": "−1", "formation_energy_eV": {"HSE06": 4.59, "HISS": 5.24, "r²SCAN": 3.84}, "in_HSE06": {"net_spin_moment_mu_B": 0, "atoms": [{"atom": "H268", "bonds_angstrom": {"Si152": 1.522}, "iao_charge": -0.23}], "new_bonds_angstrom": {"Si152–H268": 1.52}, "largest_move_of_a_host_atom_angstrom": {"within 5 Å": 0.34, "beyond": 0.15}, "localised_orbitals": [{"eV": 0.94, "spin": "both", "filling": 1.0, "share_on_the_near_atoms": 0.91, "largest_shares": {"H268": 0.41, "O237": 0.15, "O227": 0.12, "O233": 0.07}}], "included_correction_for_periodic_images_eV": 0.06, "near_atoms_angstrom": {"H268": [0.59, 1.24, 0.08], "O197": [0.5, -1.39, 1.83], "O241": [-1.08, -1.69, -1.44], "O233": [-1.36, 1.81, -1.0], "Si152": [-0.06, 2.59, -0.17], "Zr42": [-1.54, 0.04, -2.18], "O122": [0.39, 0.52, -2.65], "O249": [2.46, -0.6, -1.04], "O211": [2.36, 0.53, 1.44], "Si163": [1.89, -0.73, 2.32], "Zr46": [2.17, 1.12, -1.88], "O232": [-2.31, 1.43, 1.57], "O244": [-3.17, 0.07, -0.69], "O237": [-0.31, 2.96, 1.47], "O227": [1.26, 2.96, -1.22], "Si155": [-0.3, -2.8, 2.02], "O245": [-0.5, -3.48, 0.6]}}, "change of HSE06's formation energy in a cell of twice the area, eV": 0.0, "higher_forms_without_the_electronic_search": {"r²SCAN": [{"eV_higher": 0.73, "net_spin_moment_mu_B": 0, "new_bonds_angstrom": {"Zr42–H268": 2.05, "Zr46–H268": 2.11}}, {"eV_higher": 0.95, "net_spin_moment_mu_B": 0, "new_bonds_angstrom": {"Si151–H268": 1.49}}, {"eV_higher": 1.46, "net_spin_moment_mu_B": 0, "new_bonds_angstrom": {"Zr45–O146": 2.59, "Zr46–H268": 2.01, "O133–Si171": 2.0, "Si161–O249": 1.78, "Si161–H268": 1.6}}, {"eV_higher": 1.61, "net_spin_moment_mu_B": 0, "new_bonds_angstrom": {"Si163–H268": 1.52}}]}}], "agreement_of_the_functionals": {"formation_energies_of_one_sign": "3 of 3"}, "run_times": ["r²SCAN relaxation in our DFT code, 24 runs (267 to 268 atoms): 86 to 1,369 s each on 16 vCPUs (AMD EPYC, AMD EPYC 9755, Intel Xeon, Intel Xeon 6975P-C).", "search of the defect's forms with the learned potential PET-MAD, 2 runs (268 atoms): 389 to 495 s each on 16 vCPUs (AMD EPYC, Intel Xeon).", "r²SCAN single point with a search for lower states in our DFT code, 4 runs (267 to 268 atoms): 189 to 375 s each on 16 vCPUs (AMD EPYC).", "r²SCAN rough single points on the proposed forms in our DFT code, 8 runs (268 atoms): 100 to 335 s each on 16 vCPUs (AMD EPYC, Intel Xeon, Intel Xeon 6975P-C).", "relaxations with a learned potential, and not DFT, 6 runs (268 atoms): 10 to 16 s each on one shared H100.", "HSE06 relaxation in our DFT code, 4 runs (267 to 268 atoms): 598 to 1,052 s each on 16 vCPUs (AMD EPYC, AMD EPYC 9755, Intel Xeon 6975P-C).", "HSE06 single point with a search for lower states in our DFT code, 7 runs (267 to 268 atoms): 864 to 4,226 s each on 32 vCPUs (AMD EPYC, Intel Xeon).", "HSE06 relaxation in our DFT code (268 atoms): 1,096 s on 32 vCPUs (AMD EPYC).", "HISS single point with a search for lower states in our DFT code, 3 runs (268 atoms): 956 to 2,761 s each on 32 vCPUs (AMD EPYC, Intel Xeon).", "HISS single point with a search for lower states in our DFT code (267 atoms): 72 s on one H100.", "TASK single point with a search for lower states in our DFT code, 4 runs (267 to 268 atoms): 221 to 537 s each on 16 vCPUs (AMD EPYC, Intel Xeon 6975P-C).", "HSE06 relaxation in our DFT code (534 atoms): 2,003 s on 60 vCPUs (Intel Xeon).", "HSE06 relaxation in our DFT code, 3 runs (535 atoms): 46 to 80 s each on one H100."]}